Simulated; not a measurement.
{"formula": "Pb2CdO2Br2", "space_group": "C2/m", "property": "relaxed structure and formation energy", "method": {"name": "r²SCAN+rVV10", "program": "dft", "known_error": "On layered crystals in our tests, it missed measured formation enthalpies by 0.08 eV per atom and volumes by 1.9% on average. Its competing phases and elements may have used any of our builds. Put on one zero, their energies agreed within 0.13 meV per atom in nine of ten, but about one magnetic run in fifty ended in another state."}, "notes": ["A learned potential took the relaxation's first steps, and DFT finished it. No distortion of lower symmetry was looked for, except any that an order of spins or orbitals brings, so the crystal may be unstable against one.", "The values with spin–orbit coupling rest on a further run, with no atom moved. All the others leave it out. In our tests on four compounds of Pb, formation energies lay 0.12 eV per atom below measured enthalpies on average without the coupling, and 0.03 below with it.", "The hull is built from a list of measured and predicted phases of these elements, in the same method. Most of those were relaxed by a learned potential and then loosely by DFT, which in a few left the potential's cell as it was.", "Without spin–orbit coupling, which lowers free atoms of Tl, Pb, Bi and Po, the cohesive energy is too high.", "Our list of phases has no other structure of this formula, so none was compared.", "The gap in r²SCAN+rVV10 is typically 20 to 30% too narrow, by our tests.", "With spin–orbit coupling a gap in r²SCAN+rVV10 is usually too narrow, so it needn't be nearer the real one than the gap without."], "structure": {"cell": {"a": 12.37, "b": 3.88, "c": 7.968, "beta": 123.25}, "sites": [["Pb", "4i", 0.1864, 0, 0.7704], ["Cd", "2a", 0, 0, 0], ["O", "4i", 0.1935, 0, 0.0651], ["Br", "4i", 0.4292, 0, 0.6914]], "relaxed_in": "r²SCAN+rVV10", "before_relaxation": {"source": "a calculated one, made by putting other elements into a structure from the Materials Project or the Crystallography Open Database and relaxing it with the learned potential PET-OMat", "space_group": "C2/m", "cell": {"a": 12.549, "b": 3.992, "c": 8.076, "beta": 120.69}, "sites": [["Pb", "4i", 0.1956, 0, 0.7793], ["Cd", "2a", 0, 0, 0], ["O", "4i", 0.1919, 0, 0.0641], ["Br", "4i", 0.4402, 0, 0.7004]]}}, "values": {"formation_energy_eV_per_atom": -1.27, "energy_above_hull_meV_per_atom": 0, "cohesive_energy_eV_per_atom": 3.58, "band_gap_eV": 2.54, "gap_is_direct": false, "least_direct_gap_eV": 2.76, "density_g_per_cm3": 7.46, "volume_Å3_per_atom": 22.85, "magnetic_order": "none", "formation_energy_with_spin_orbit_eV_per_atom": -1.192, "band_gap_with_spin_orbit_eV": 2.38, "least_direct_gap_with_spin_orbit_eV": 2.57, "dimensions_of_bonding": 2, "is_polar": false, "nearest_neighbours_Å": {"Cd–O": 2.15, "Pb–O": 2.3, "Cd–Br": 2.87}, "neighbours": {"Pb": "3 O (1 at 2.30 and 2 at 2.36 Å) and 3 Br (1 at 3.39 and 2 at 3.48 Å) [2 more Br at 3.68 Å]", "Cd": "2 O at 2.15 Å (180° apart) and 4 Br at 2.87 Å [CdO₂Br₄ octahedron, angles 85 to 95°]", "O": "1 Cd at 2.15 Å and 3 Pb (1 at 2.30 and 2 at 2.36 Å)", "Br": "2 Cd at 2.87 Å (85° apart) and 3 Pb (1 at 3.39 and 2 at 3.48 Å)"}, "shortest_distances_of_other_pairs_Å": {"Pb–Cd": 3.65, "Pb–Pb": 3.65, "Cd–Cd": 3.88}, "lowest_mixture_of_other_formulas": [{"formula": "Pb3O2Br2", "space_group": "Pnma", "share_of_atoms": 0.667, "formation_energy_eV_per_atom": -1.26, "structure_is_from": "the Materials Project"}, {"formula": "CdO", "space_group": "Fm-3m", "share_of_atoms": 0.191, "formation_energy_eV_per_atom": -1.313, "structure_is_from": "the Materials Project"}, {"formula": "CdBr2", "space_group": "P6_3mc", "share_of_atoms": 0.143, "formation_energy_eV_per_atom": -1.048, "structure_is_from": "the Materials Project"}], "energy_above_that_mixture_meV_per_atom": -30}, "notes_on_the_results": {"notes": ["Through its 3 O and 3 Br, Pb shares a face with 1 Cd, edges with 4 Pb and 2 Cd, and corners with 4 Pb (Pb–Br–Pb 141°) and 2 Cd. Through its 2 O and 4 Br, Cd shares faces with 2 Pb, edges with 4 Pb and 2 Cd, and corners with 4 Pb.", "The strongest bonds, judged by their lengths, form layers, and the shortest contact between those is Pb–Br at 3.68 Å.", "The formation energy is relative to fcc Pb, hcp Cd, O₂ molecules and solid Br₂.", "The relaxed crystal is itself among the listed phases, one from OQMD.", "No moments survive from a start with parallel spins.", "The band gap is indirect, from the zone-boundary point k = (1, 0, 0) to a point near k = (1.05, 0, −0.38). The least direct gap lies at a point near k = (1.03, 0, −0.22). Here k is in the reciprocal axes of the conventional cell."]}, "run_times": {"relaxation_and_ground_state": ["The learned potential PET-MAD, first guess at the structure, which DFT may not use (7 atoms): 15 s on 4 vCPUs (AMD EPYC).", "r²SCAN+rVV10 single point, 2 runs (7 atoms): 5 s (45 k-points) and 7 s (60 k-points, spin-polarised) on 4 vCPUs (AMD EPYC).", "r²SCAN+rVV10 relaxation (7 atoms, 60 k-points, 9 steps): 10 s on 4 vCPUs (Intel Xeon 6975P-C).", "r²SCAN+rVV10 relaxation (7 atoms, 240 k-points, 3 steps): 6 s on 16 vCPUs (AMD EPYC).", "r²SCAN+rVV10 single point with band energies, 4 runs (7 atoms, 60 k-points): from 4 s to 25 s (both of those: bands at 22 k-points) on 4 vCPUs, summing to 43 s.", "r²SCAN+rVV10+SOC single point with band energies (7 atoms, 45 k-points, bands at 14 k-points): 10 s on 4 vCPUs (AMD EPYC).", "r²SCAN+rVV10+SOC single point with band energies (7 atoms, 45 k-points, with a search for the band edges over many further k-points): 5 s on 16 vCPUs (AMD EPYC).", "Together these used 8.9 vCPU-minutes."]}}